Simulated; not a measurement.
{"formula": "TlAgSn2Cl6", "space_group": "P1", "property": "Bader charges", "method": {"name": "r²SCAN+rVV10, with Bader's analysis of the density", "program": "our DFT code", "known_error": "In our tests on over 100 crystals, our DFT code's and VASP's mean charges of an element differed by 0.01 e in the median, and by about 0.3 e at most, in perchlorates, where our DFT code's match a calculation with all the electrons."}, "notes": ["A Bader charge is not an oxidation state: in a salt it's usually smaller, and in an alloy it also counts how the atoms share the space.", "Our own script averages the atoms' charges, and gives any maximum of the density on a bond between two like atoms of a non-metal or metalloid to those atoms.", "The values leave out spin–orbit coupling.", "The remaining notes are on the crystal's structure and ground state.", "r²SCAN+rVV10 puts Cu's and Ag's filled d levels too high, so such a compound's gap is typically 1 to 2 eV too narrow, and can close.", "With spin–orbit coupling a gap in r²SCAN+rVV10 is usually too narrow, so it needn't be nearer the real one than the gap without."], "caution": "The crystal's structure or ground state is in some doubt; see the notes after the results.", "values": {"mean_charges_e": {"Tl": 0.76, "Ag": 0.62, "Sn": 1.29, "Cl": -0.66}, "mean_basin_volumes_Å3": {"Tl": 31.1, "Ag": 20.7, "Sn": 25.6, "Cl": 29.3}}, "structure": {"cell": {"a": 6.41, "b": 6.525, "c": 7.815, "alpha": 70.57, "beta": 70.29, "gamma": 69.08}, "sites": [["Tl", "1a", 0, 0, 0], ["Ag", "1a", 0.5749, 0.401, 0.5112], ["Sn", "1a", 0.2526, 0.3095, 0.2295], ["Sn", "1a", 0.7764, 0.734, 0.7037], ["Cl", "1a", 0.2585, 0.6521, 0.3176], ["Cl", "1a", 0.5296, 0.0402, 0.8738], ["Cl", "1a", 0.4045, 0.6139, 0.7875], ["Cl", "1a", 0.6553, 0.004, 0.4069], ["Cl", "1a", 0.8639, 0.5244, 0.1382], ["Cl", "1a", 1.0101, 0.1991, 0.5653]], "relaxed_in": "r²SCAN+rVV10", "starting_structure": "a calculated one from the Alexandria database"}, "ground_state": {"method": "r²SCAN+rVV10", "program": "our DFT code", "energy_above_hull_meV_per_atom": 55, "magnetic_order": "none"}, "notes_on_the_results": {"notes": ["The remaining notes are on the crystal's structure and ground state.", "The crystal's relaxation moved far from the starting structure."]}, "run_times": {"this_property": ["Our DFT code, r²SCAN+rVV10 single point with Bader charges (10 atoms, 168 k-points): 22 s on 16 vCPUs (Intel Xeon)."]}}